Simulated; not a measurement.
{"formula": "Zr2Ni6Ga", "space_group": "P-3m1", "property": "orbital make-up of the electronic states", "method": {"name": "r²SCAN, with Löwdin's projections of the states", "program": "our DFT code", "known_error": "In our tests on 61 crystals, our DFT code and VASP agreed within 0.05 eV on a centre and 1 point on a share nine times in ten, but another choice of orbitals often changes a share by 10 to 60% of itself, and typically moves a centre by 0.1 eV, or by 0.3 for an early metal's d and 0.7 for a metal's p."}, "notes": ["Our DFT code projects the states on free atoms' orbitals, made orthogonal by Löwdin's method, and our own script averages over energy, so counts and shares are approximate.", "A shell's centre is the mean energy of the middle 80% of its filled states, over all its element's atoms, and its marks are the means around their 10% and 90% points. Its count includes its share of the bonds, so a formally empty shell has one too.", "Energies are from the Fermi level, and states are counted down to −12 eV, or −17 for Zr 4d, Ga 4s and Ga 4p. A shell may have gaps between its marks, so its centre is a mean and needn't be a level. Weight in a distant band can pull a mark far out, and the centre too.", "Densities of states are of both spins, and are converged to about 5%, except beside narrow peaks and in dips. Those at the Fermi level are averaged over about 0.1 eV, so beside a steep edge they take in its tail.", "The rest of the states lies in shells that aren't named, such as most elements' outer s, or in no orbital, as between the atoms. Most metals' empty p shells aren't projected on, so their neighbours' counts and shares take in part of that weight."], "structure": {"cell": {"a": 5.045, "c": 5.428}, "sites": [["Zr", "2d", "1/3", "2/3", 0.1636], ["Ni", "6i", 0.1756, 0.8244, 0.6703], ["Ga", "1a", 0, 0, 0]], "relaxed_in": "r²SCAN", "starting_structure": "a calculated one from the Alexandria database"}, "values": {"filled_shells": {"Zr 4d": {"electrons_per_atom": 3.1, "centre_eV": -2.72, "lower_mark_eV": -5.1, "upper_mark_eV": -0.6}, "Ni 3d": {"electrons_per_atom": 8.8, "centre_eV": -2.12, "lower_mark_eV": -3.6, "upper_mark_eV": -0.8}, "Ga 4s": {"electrons_per_atom": 1.2, "centre_eV": -7.73, "lower_mark_eV": -9.0, "upper_mark_eV": -3.2}, "Ga 4p": {"electrons_per_atom": 2.6, "centre_eV": -3.71, "lower_mark_eV": -6.0, "upper_mark_eV": -1.1}}, "states_at_the_fermi_level_per_eV_per_atom": 0.54, "mean_states_per_eV_per_atom_in_ranges_from_the_fermi_level": {"−1.5 to 0 eV": 1.45, "−0.3 to 0 eV": 0.59, "0 to 0.3 eV": 0.55, "0 to 1.5 eV": 0.67}, "shares_at_the_fermi_level_percent": {"Ni 3d": 53, "Zr 4d": 25, "Ga 4p": 5, "Ga 4s": 1, "the rest": 16}, "states_at_the_fermi_level_per_eV_per_atom_of_its_element": {"Zr 4d": 0.6, "Ni 3d": 0.43, "Ga 4s": 0.047, "Ga 4p": 0.25}}, "ground_state": {"method": "r²SCAN", "program": "our DFT code", "energy_above_hull_meV_per_atom": 68, "magnetic_order": "none"}, "notes_on_the_results": {"notes": ["Within 1.5 eV of the Fermi level the density of states, per eV and atom and averaged over about 0.1 eV, is highest (2.42) at the lower end of that range. Within 1.5 eV of the Fermi level it is lowest (0.46) at the upper end of that range."]}, "run_times": {"this_property": ["Our DFT code, r²SCAN single point with density of states (9 atoms, 448 k-points, 2,700-point k-mesh for the density of states): 22 s on 16 vCPUs (Intel Xeon)."]}}